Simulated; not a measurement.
{"formula": "La2Ir3Ga5", "space_group": "Ibam", "property": "electric field gradients and quadrupole couplings", "method": {"name": "r²SCAN", "program": "dft", "known_error": "These runs use's own PAW data, which differ from the ground state's."}, "notes": ["The gradients are for atoms at rest. Vzz is the tensor's principal value of largest size. A coupling is the size of eQVzz/h, for the isotope's tabulated quadrupole moment Q (Stone, IAEA, INDC(NDS)-0833, 2021). A site's number counts its element's sites in the structure's order.", "Spin–orbit coupling is left out, which can move the gradients at and beside Ir. In our tests it moved some heavy elements' by next to nothing, and Bi's in Bi₂Se₃ by over half."], "caution": "Some of these results are doubtful; see the notes after them.", "values": {"sites": {"La": {"Vzz_1e21_V_per_m2": 5.0, "asymmetry": 0.03, "isotope": "139La", "quadrupole_coupling_size_MHz": 24.9, "highest_NQR_line_MHz": 5.33}, "Ir1": {"Vzz_1e21_V_per_m2": -10.5, "asymmetry": 0.17, "Vzz_axis": "along c", "isotope": "191Ir", "quadrupole_coupling_size_MHz": 208, "highest_NQR_line_MHz": 104}, "Ir2": {"Vzz_1e21_V_per_m2": -18.0, "asymmetry": 0.76, "Vzz_axis": "at 45° to its shortest bond (to Ga)", "isotope": "191Ir", "quadrupole_coupling_size_MHz": 356, "highest_NQR_line_MHz": 194}, "Ga1": {"Vzz_1e21_V_per_m2": -6.01, "asymmetry": 0.19, "isotope": "69Ga", "quadrupole_coupling_size_MHz": 24.9, "highest_NQR_line_MHz": 12.5}, "Ga2": {"Vzz_1e21_V_per_m2": 7.95, "asymmetry": 0.74, "isotope": "69Ga", "quadrupole_coupling_size_MHz": 32.9, "highest_NQR_line_MHz": 17.9}, "Ga3": {"Vzz_1e21_V_per_m2": -9.64, "asymmetry": 0.9, "isotope": "69Ga", "quadrupole_coupling_size_MHz": 39.9, "highest_NQR_line_MHz": 22.5}}}, "structure": {"cell": {"a": 10.206, "b": 12.706, "c": 5.844}, "sites": [["La", "8j", 0.228, 0.3643, 0], ["Ir", "4a", 0, 0, 0.25], ["Ir", "8j", 0.1009, 0.6455, 0], ["Ga", "4b", 0.5, 0, 0.25], ["Ga", "8g", 0, 0.2106, 0.25], ["Ga", "8j", 0.1635, 0.0936, 0]], "relaxed_in": "r²SCAN", "starting_structure": "a calculated one from the Alexandria database"}, "ground_state": {"method": "r²SCAN", "program": "dft", "energy_above_hull_meV_per_atom": 0, "magnetic_order": "none"}, "notes_on_the_results": {"notes": ["By Löwdin's projections in the DFT code, Ir1's d orbitals hold 8.03 electrons, and dxy + dx²−y² − (dxz + dyz)/2 − dz² is 0.00, with z along the axis of Vzz; Ir2's d orbitals hold 8.10 electrons, and dxy + dx²−y² − (dxz + dyz)/2 − dz² is +0.12, with z along the axis of Vzz. These counts move charge from anions to cations, so they compare only between sites with like neighbours, and to about 0.03 electron. A positive imbalance makes Vzz more positive, but uneven p orbitals, which aren't counted, often outweigh it.", "The gradient at Ir1 and Ir2 is less sure than the known error says.", "At La, Ga1, Ga2 and Ga3, a coarser mesh of k-points may change the gradient by up to a quarter, or by 0.04 × 10²¹ V/m² where it is small.", "Where the asymmetry is near 1, Vzz's sign and axis say little."]}, "run_times": {"this_property": ["r²SCAN single point with electric field gradients (20 atoms, 540 k-points): 95 s on 4 vCPUs (Intel Xeon).", "r²SCAN single point with electric field gradients on a coarser k-mesh as a check (20 atoms, 288 k-points): 72 s on 4 vCPUs (Intel Xeon).", "r²SCAN single point (20 atoms, 288 k-points): 39 s on 16 vCPUs (AMD EPYC).", "Together these used 22 vCPU-minutes."]}}